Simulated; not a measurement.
{"series": "Wet etching by H₂O₂, keeping its O–O bond, with 3 further water molecules: SiF₃ bound to another Si through O", "what_changes": "the group that leaves", "about": "These values are gathered from the members' own records, and the series may have further members that aren't given here. A pair of members is compared in the methods that have both. The methods disagree on it if two put it in opposite orders, each by more than any stated margin, and it's otherwise too close to tell if one is within that margin. Signs are counted likewise. A percentage is null where the mean size is within the margin. Agreement between methods doesn't show that they're right.", "quantities": [{"quantity": "the free-energy barrier at 25 °C, in kJ/mol, as the largest rise from the separate reactants, their complex or an intermediate", "methods_and_checks": ["Each cluster is a free molecule, whose name gives the bond that breaks after a dash, or as atoms 1 and 2 of its SMILES, and one step's rate isn't a film's etch rate. The functionals' values are def2-TZVPD single points by PySCF 2.15.1, in SMD water unless another continuum is named, on B3LYP-D4's structures, which a learned potential proposed, and with B3LYP-D4's vibrations. Any CCSD(T) is Psi4 1.11's DLPNO, with MP2's correction to the basis limit and ωB97M-V's solvation. The separate reactants are the cluster alone, and the etchant with its waters, each at 1 mol/L but for water, which is pure. Every method's barrier is along the path whose top is the lowest found by ωB97M-V, though it may start from a minimum beside that path, and every method's highest free energy is on that same path, which needn't be the lowest by the other methods. These calculations missed their check against measurements. ωB97M-V's barriers are 13 kJ/mol (17%) off on average for molecules in water, and order 49 of 53 clearly different pairs rightly, but its differences are about as far off as the measured ones are large. Against films' etch rates it's 27 kJ/mol (30%) off for Si, Ge and their compounds, and 44 (54%) too low for metals' oxides. It orders only 24 of 35 clear pairs of films rightly, and wrongly makes nitride faster than silica in dilute HF, and Ge slower than Si in H₂O₂."], "members": [{"member": "SiF₃–OSiH₃", "note": "Associative.", "ωB97M-V": 58.2, "PBE0-D3(BJ)": 64.2, "r²SCAN-D4": 50.2, "LC-ωPBE-D3(BJ)": 60.9, "CCSD(T)": 74.8, "ωB97M-V in C-PCM": 65.7}, {"member": "SiF₃–OSi(OH)₃", "note": "Associative.", "ωB97M-V": 56.1, "PBE0-D3(BJ)": 59.6, "r²SCAN-D4": 44.9, "LC-ωPBE-D3(BJ)": 59.0, "ωB97M-V in C-PCM": 64.6}], "agreement": {"margin": 4.0, "all methods": {"on_each_member's_sign": {"agree": 2, "disagree": 0}, "on_each_pair's_order": {"agree": 0, "disagree": 0, "too_close_to_tell": 1}}, "PBE0-D3(BJ) against ωB97M-V": {"on_each_member's_sign": {"agree": 2, "disagree": 0}, "on_each_pair's_order": {"agree": 0, "disagree": 0, "too_close_to_tell": 1}, "mean_difference": 4.75, "mean_absolute_difference_as_percent_of_the_mean_size": 8.3, "mean_absolute_difference_in_changes_between_members_as_percent_of_their_mean_size": null}, "r²SCAN-D4 against ωB97M-V": {"on_each_member's_sign": {"agree": 2, "disagree": 0}, "on_each_pair's_order": {"agree": 0, "disagree": 0, "too_close_to_tell": 1}, "mean_difference": -9.6, "mean_absolute_difference_as_percent_of_the_mean_size": 16.8, "mean_absolute_difference_in_changes_between_members_as_percent_of_their_mean_size": null}, "LC-ωPBE-D3(BJ) against ωB97M-V": {"on_each_member's_sign": {"agree": 2, "disagree": 0}, "on_each_pair's_order": {"agree": 0, "disagree": 0, "too_close_to_tell": 1}, "mean_difference": 2.8, "mean_absolute_difference_as_percent_of_the_mean_size": 4.9, "mean_absolute_difference_in_changes_between_members_as_percent_of_their_mean_size": null}, "ωB97M-V in C-PCM against ωB97M-V": {"on_each_member's_sign": {"agree": 2, "disagree": 0}, "on_each_pair's_order": {"agree": 0, "disagree": 0, "too_close_to_tell": 1}, "mean_difference": 8.0, "mean_absolute_difference_as_percent_of_the_mean_size": 14.0, "mean_absolute_difference_in_changes_between_members_as_percent_of_their_mean_size": null}}}, {"quantity": "the path's highest free energy above the separate reactants at 25 °C, in kJ/mol", "methods_and_checks": ["Each cluster is a free molecule, whose name gives the bond that breaks after a dash, or as atoms 1 and 2 of its SMILES, and one step's rate isn't a film's etch rate. The functionals' values are def2-TZVPD single points by PySCF 2.15.1, in SMD water unless another continuum is named, on B3LYP-D4's structures, which a learned potential proposed, and with B3LYP-D4's vibrations. Any CCSD(T) is Psi4 1.11's DLPNO, with MP2's correction to the basis limit and ωB97M-V's solvation. The separate reactants are the cluster alone, and the etchant with its waters, each at 1 mol/L but for water, which is pure. Every method's barrier is along the path whose top is the lowest found by ωB97M-V, though it may start from a minimum beside that path, and every method's highest free energy is on that same path, which needn't be the lowest by the other methods. These calculations missed their check against measurements. ωB97M-V's barriers are 13 kJ/mol (17%) off on average for molecules in water, and order 49 of 53 clearly different pairs rightly, but its differences are about as far off as the measured ones are large. Against films' etch rates it's 27 kJ/mol (30%) off for Si, Ge and their compounds, and 44 (54%) too low for metals' oxides. It orders only 24 of 35 clear pairs of films rightly, and wrongly makes nitride faster than silica in dilute HF, and Ge slower than Si in H₂O₂."], "members": [{"member": "SiF₃–OSiH₃", "ωB97M-V": 58.2, "PBE0-D3(BJ)": 64.2, "r²SCAN-D4": 50.2, "LC-ωPBE-D3(BJ)": 60.9, "CCSD(T)": 74.8, "ωB97M-V in C-PCM": 65.7}, {"member": "SiF₃–OSi(OH)₃", "ωB97M-V": 56.1, "PBE0-D3(BJ)": 59.6, "r²SCAN-D4": 44.9, "LC-ωPBE-D3(BJ)": 59.0, "ωB97M-V in C-PCM": 64.6}], "agreement": {"margin": 4.0, "all methods": {"on_each_member's_sign": {"agree": 2, "disagree": 0}, "on_each_pair's_order": {"agree": 0, "disagree": 0, "too_close_to_tell": 1}}, "PBE0-D3(BJ) against ωB97M-V": {"on_each_member's_sign": {"agree": 2, "disagree": 0}, "on_each_pair's_order": {"agree": 0, "disagree": 0, "too_close_to_tell": 1}, "mean_difference": 4.75, "mean_absolute_difference_as_percent_of_the_mean_size": 8.3, "mean_absolute_difference_in_changes_between_members_as_percent_of_their_mean_size": null}, "r²SCAN-D4 against ωB97M-V": {"on_each_member's_sign": {"agree": 2, "disagree": 0}, "on_each_pair's_order": {"agree": 0, "disagree": 0, "too_close_to_tell": 1}, "mean_difference": -9.6, "mean_absolute_difference_as_percent_of_the_mean_size": 16.8, "mean_absolute_difference_in_changes_between_members_as_percent_of_their_mean_size": null}, "LC-ωPBE-D3(BJ) against ωB97M-V": {"on_each_member's_sign": {"agree": 2, "disagree": 0}, "on_each_pair's_order": {"agree": 0, "disagree": 0, "too_close_to_tell": 1}, "mean_difference": 2.8, "mean_absolute_difference_as_percent_of_the_mean_size": 4.9, "mean_absolute_difference_in_changes_between_members_as_percent_of_their_mean_size": null}, "ωB97M-V in C-PCM against ωB97M-V": {"on_each_member's_sign": {"agree": 2, "disagree": 0}, "on_each_pair's_order": {"agree": 0, "disagree": 0, "too_close_to_tell": 1}, "mean_difference": 8.0, "mean_absolute_difference_as_percent_of_the_mean_size": 14.0, "mean_absolute_difference_in_changes_between_members_as_percent_of_their_mean_size": null}}}, {"quantity": "the free energy of the whole reaction with the neutral reagent, between separate molecules with no explicit water at 25 °C, in kJ/mol", "methods_and_checks": ["Each cluster is a free molecule, whose name gives the bond that breaks after a dash, or as atoms 1 and 2 of its SMILES, and one step's rate isn't a film's etch rate. The functionals' values are def2-TZVPD single points by PySCF 2.15.1, in SMD water unless another continuum is named, on B3LYP-D4's structures, which a learned potential proposed, and with B3LYP-D4's vibrations. Any CCSD(T) is Psi4 1.11's DLPNO, with MP2's correction to the basis limit and ωB97M-V's solvation. The separate reactants are the cluster alone, and the etchant with its waters, each at 1 mol/L but for water, which is pure.", "Against eight measured equilibria, ωB97M-V's net reactions are 28 kJ/mol (109%) too favourable for the four in which HF replaces a borate's OH, and 6 (47%) off on average for the rest."], "members": [{"member": "SiF₃–OSiH₃", "ωB97M-V": 42.6, "PBE0-D3(BJ)": 44.5, "r²SCAN-D4": 39.1, "LC-ωPBE-D3(BJ)": 48.2, "CCSD(T)": 43.8, "ωB97M-V in C-PCM": 42.5}, {"member": "SiF₃–OSi(OH)₃", "ωB97M-V": 40.4, "PBE0-D3(BJ)": 42.5, "r²SCAN-D4": 38.2, "LC-ωPBE-D3(BJ)": 45.6, "CCSD(T)": 41.3, "ωB97M-V in C-PCM": 40.9}], "agreement": {"margin": 4.0, "all methods": {"on_each_member's_sign": {"agree": 2, "disagree": 0}, "on_each_pair's_order": {"agree": 0, "disagree": 0, "too_close_to_tell": 1}}, "PBE0-D3(BJ) against ωB97M-V": {"on_each_member's_sign": {"agree": 2, "disagree": 0}, "on_each_pair's_order": {"agree": 0, "disagree": 0, "too_close_to_tell": 1}, "mean_difference": 2.0, "mean_absolute_difference_as_percent_of_the_mean_size": 4.8, "mean_absolute_difference_in_changes_between_members_as_percent_of_their_mean_size": null}, "r²SCAN-D4 against ωB97M-V": {"on_each_member's_sign": {"agree": 2, "disagree": 0}, "on_each_pair's_order": {"agree": 0, "disagree": 0, "too_close_to_tell": 1}, "mean_difference": -2.85, "mean_absolute_difference_as_percent_of_the_mean_size": 6.9, "mean_absolute_difference_in_changes_between_members_as_percent_of_their_mean_size": null}, "LC-ωPBE-D3(BJ) against ωB97M-V": {"on_each_member's_sign": {"agree": 2, "disagree": 0}, "on_each_pair's_order": {"agree": 0, "disagree": 0, "too_close_to_tell": 1}, "mean_difference": 5.4, "mean_absolute_difference_as_percent_of_the_mean_size": 13.0, "mean_absolute_difference_in_changes_between_members_as_percent_of_their_mean_size": null}, "CCSD(T) against ωB97M-V": {"on_each_member's_sign": {"agree": 2, "disagree": 0}, "on_each_pair's_order": {"agree": 0, "disagree": 0, "too_close_to_tell": 1}, "mean_difference": 1.05, "mean_absolute_difference_as_percent_of_the_mean_size": 2.5, "mean_absolute_difference_in_changes_between_members_as_percent_of_their_mean_size": null}, "ωB97M-V in C-PCM against ωB97M-V": {"on_each_member's_sign": {"agree": 2, "disagree": 0}, "on_each_pair's_order": {"agree": 0, "disagree": 0, "too_close_to_tell": 1}, "mean_difference": 0.2, "mean_absolute_difference_as_percent_of_the_mean_size": 0.7, "mean_absolute_difference_in_changes_between_members_as_percent_of_their_mean_size": null}}}]}